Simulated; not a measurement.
{"formula": "Zr3O3N2", "space_group": "Cm", "property": "Seebeck coefficient against doping and temperature", "of": {"carriers": "electrons"}, "method": {"name": "Boltzmann equation at a constant relaxation time, on r²SCAN's bands with spin–orbit coupling", "program": "The DFT code and BoltzTraP2 26.3.1", "known_error": "In our only tests with gaps over 1 eV in r²SCAN, on three oxides and TiCoSb, whose gaps reach 2.2 eV, it fell short of all 14 measured coefficients, typically by a third. Our checks add no k-points between the lines that a note describes, so a value can occasionally be off by several times what they show, above all where many bands cross near an edge, as in a supercell."}, "notes": ["Each mass is that of one parabolic band with as many electrons and the same conductivity or Seebeck coefficient.", "While one sign of carrier conducts, the coefficient depends on how the relaxation time changes with energy, and not on its length. The second set of values has scattering in proportion to the density of states, which in doped crystals missed measurements by more, nearly always falling short, and sometimes had the wrong sign.", "Doping only moves the Fermi level in the static crystal's bands, which is crude at 10²¹ per cm³. Phonon drag and polarons are left out, and whether the crystal can be so doped or so heated isn't calculated.", "The remaining notes are on the crystal's structure and ground state.", "The gap in r²SCAN is typically 20 to 30% too narrow, by our tests."], "caution": "Some of these results are doubtful; see the notes after them.", "values": {"net_doping_per_cm3": [1e+18, 1e+19, 1e+20, 1e+21], "seebeck_coefficient_microvolt_per_K": {"300 K": [-584, -386, -194, -68], "600 K": [-678, -480, -286, -122], "900 K": [-736, -537, -341, -160]}, "seebeck_coefficient_with_scattering_by_density_of_states_microvolt_per_K": {"300 K": [-548, -350, -159, -28], "600 K": [-621, -423, -228, -65], "900 K": [-672, -474, -277, -101]}, "seebeck_coefficient_by_axis_microvolt_per_K": {"best conducting": {"300 K": [-587, -389, -197, -68], "600 K": [-680, -482, -288, -121], "900 K": [-736, -538, -341, -159]}, "second": {"300 K": [-560, -363, -173, -61], "600 K": [-657, -459, -266, -111], "900 K": [-717, -519, -324, -147]}, "third": {"300 K": [-603, -405, -213, -73], "600 K": [-706, -508, -314, -150], "900 K": [-770, -572, -375, -192]}}, "conductivity_over_relaxation_time_1e18_per_ohm_m_s": {"300 K": [0.024, 0.24, 2.4, 21], "600 K": [0.022, 0.22, 2.2, 19], "900 K": [0.02, 0.2, 1.9, 18]}, "conductivity_over_relaxation_time_by_axis_1e18_per_ohm_m_s": {"best conducting": {"300 K": [0.059, 0.58, 5.8, 52], "600 K": [0.054, 0.54, 5.4, 48], "900 K": [0.049, 0.49, 4.9, 44]}, "second": {"300 K": [0.011, 0.11, 1.0, 6.9], "600 K": [0.0085, 0.085, 0.81, 6.4], "900 K": [0.0069, 0.069, 0.68, 5.7]}, "third": {"300 K": [0.0027, 0.027, 0.28, 3.0], "600 K": [0.003, 0.03, 0.3, 3.1], "900 K": [0.0031, 0.031, 0.31, 3.2]}}, "fermi_level_above_the_conduction_band_bottom_eV": {"300 K": [-0.11, -0.05, 0.02, 0.16], "600 K": [-0.28, -0.16, -0.04, 0.14], "900 K": [-0.48, -0.3, -0.11, 0.11]}, "conductivity_mass_in_electron_masses": {"300 K": [1.2, 1.2, 1.2, 1.4], "600 K": [1.3, 1.3, 1.3, 1.5], "900 K": [1.4, 1.4, 1.4, 1.6]}, "seebeck_mass_in_electron_masses": {"300 K": [2.0, 2.0, 2.0, 2.3], "600 K": [2.1, 2.1, 2.1, 2.3], "900 K": [2.2, 2.2, 2.2, 2.2]}, "highest_power_factor_over_relaxation_time_1e10_W_per_m_K2_s": {"300 K": 9.7, "600 K": 29, "900 K": 45}, "doping_at_that_power_factor_per_cm3": {"300 K": 7e+20, "600 K": 9e+20, "900 K": 1e+21}, "seebeck_coefficient_at_that_power_factor_microvolt_per_K": {"300 K": -80, "600 K": -131, "900 K": -160}, "with_a_coefficient_of_at_least_100_microvolt_per_K": {"highest_power_factor_over_relaxation_time_1e10_W_per_m_K2_s": {"300 K": 9.6}, "doping_at_that_power_factor_per_cm3": {"300 K": 2e+20}, "seebeck_coefficient_at_that_power_factor_microvolt_per_K": {"300 K": -133}}, "gap_of_these_bands_eV": 3.19}, "structure": {"cell": {"a": 10.695, "b": 4.01, "c": 10.71, "beta": 90.59}, "sites": [["Zr", "2a", 0, 0, 0], ["Zr", "2a", 0.0063, 0, 0.3839], ["Zr", "2a", 0.045, 0, 0.6924], ["Zr", "2a", 0.6716, 0, 0.193], ["Zr", "2a", 0.7194, 0, 0.5], ["Zr", "2a", 0.7266, 0, 0.8834], ["O", "2a", 0.1098, 0, 0.1952], ["O", "2a", 0.171, 0, 0.8634], ["O", "2a", 0.6166, 0, 0.7005], ["O", "2a", 0.8183, 0, 0.3289], ["O", "2a", 0.8206, 0, 0.0631], ["O", "2a", 0.9075, 0, 0.5561], ["N", "2a", 0.1601, 0, 0.5226], ["N", "2a", 0.565, 0, 0.3633], ["N", "2a", 0.5686, 0, 0.0188], ["N", "2a", 0.9092, 0, 0.8292]], "relaxed_in": "r²SCAN", "starting_structure": "a calculated one from the Materials Project"}, "ground_state": {"method": "r²SCAN", "program": "dft", "energy_above_hull_meV_per_atom": 37, "magnetic_order": "none"}, "notes_on_the_results": {"notes": ["The bands have a gap of 3.19 eV, against a gap of 3.20 eV without spin–orbit coupling.", "Within 0.3 eV of their bottom, the conduction bands have minima at the zone-boundary point k = (1, 0, −0.5) (one valley), at the zone-boundary point k = (1, 0, 0) (one valley, 0.11 eV higher) and at a point near k = (0, 0.5, 0) (2 valleys, 0.21 eV higher). Here k is in the reciprocal axes of the conventional cell. Valleys with a barrier of under 15 meV between them count as one. Where two bands cross, the interpolation can make the crossing look like a valley.", "The sums count the calculated bands' states within 1.2 eV of the band edges, with BoltzTraP2's limit on the Fermi function's argument (fd._FD_XMAX) set to 60. For the second set, our script finds the mean squared velocity at each energy in bins of 0.005 meV, on up to eight randomly shifted k-meshes.", "BoltzTraP2 interpolated the bands from 1,629 k-points that symmetry leaves distinct, and misses further points near the edges by about 1 meV. The crystal's lattice planes lie up to 10.7 Å apart, so each k-point near a band edge was put on a line of 16 across the zone, at right angles to those planes. As a check, the sums were repeated with lines of half as many, and with a Fourier series that is smoother from one line to the next, each time with other random shifts. That changes the given tables of Seebeck coefficients and conductivities by 1% or less, with a coefficient's size taken as at least 86 μV/K and at most 500.", "The values without an axis are for grains of all orientations side by side. In so low a symmetry the axes are the conductivity's principal ones, which are found anew at each doping and temperature. It can conduct under 5% as well along the third as it does at best, so the coefficient there is of little use.", "The highest power factor is sought among the dopings of 10¹⁷ to 10²¹ per cm³ that give the coefficient the carriers' own sign, and leave the Fermi level within 0.5 eV of the gap. At 900 K it is still rising at one of those limits. At 300 K its coefficient is under 100 μV/K in size, so the carriers' own conduction of heat would leave a poor thermoelectric.", "The remaining notes are on the crystal's structure and ground state.", "Another structure of this formula, one from the Materials Project in space group Cm too but with its atoms arranged differently, lies 34 meV per atom below the crystal."]}, "run_times": {"this_property": ["r²SCAN+SOC single point with band energies, 3 runs (16 atoms, 48 k-points): from 26 s (bands at 50 k-points) to 1.7 min (bands at 248 k-points) on 16 vCPUs (AMD EPYC), summing to 3.0 min.", "r²SCAN+SOC single point with band energies, 6 runs (16 atoms, 48 k-points): from 1.7 min (bands at 216 k-points) to 6.7 min (bands at 215 k-points) on 16 vCPUs (Intel Xeon), summing to 21 min.", "BoltzTraP2, band interpolation and Boltzmann transport, 3 runs (16 atoms, 24 bands): from 51 s (824 irreducible k-points) to 73 s (1,629 irreducible k-points) on 4 vCPUs (Intel Xeon), summing to 3.2 min.", "BoltzTraP2, band interpolation and search for valleys (16 atoms, 24 bands, 342 irreducible k-points): 4 s on 4 vCPUs (Intel Xeon).", "Together these used 6.6 vCPU-hours."]}}